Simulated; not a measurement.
{"formula": "CaYMn2O6", "space_group": "Pmn2_1", "property": "Bader charges", "method": {"name": "r²SCAN+U (U = 1.7 eV on Mn), with Bader's analysis of the density", "program": "our DFT code", "known_error": "In our tests on over 100 crystals, our DFT code's and VASP's mean charges of an element differed by 0.01 e in the median, and by about 0.3 e at most, in perchlorates, where our DFT code's match a calculation with all the electrons."}, "notes": ["A Bader charge is not an oxidation state: in a salt it's usually smaller, and in an alloy it also counts how the atoms share the space.", "Our own script averages the atoms' charges, and gives any maximum of the density on a bond between two like atoms of a non-metal or metalloid to those atoms.", "Electrons between the atoms, as in an electride, count as an atom's unless the density has a maximum there.", "The remaining notes are on the crystal's structure and ground state.", "r²SCAN+U can choose the wrong magnetic order, or give one to a crystal that really has none."], "caution": "The crystal's structure or ground state is in some doubt; see the notes after the results.", "values": {"mean_charges_e": {"Ca": 1.6, "Y": 2.25, "Mn": 1.9, "O": -1.28}, "mean_basin_volumes_Å3": {"Ca": 11.0, "Y": 12.0, "Mn": 7.0, "O": 11.8}}, "structure": {"cell": {"a": 7.469, "b": 5.467, "c": 5.291}, "sites": [["Ca", "2a", 0, 0.1992, 0], ["Y", "2a", 0, 0.6884, 0.4744], ["Mn", "4b", 0.25, 0.2459, 0.4887], ["O", "2a", 0, 0.2776, 0.5707], ["O", "2a", 0, 0.7734, 0.8932], ["O", "4b", 0.2022, 0.9499, 0.2901], ["O", "4b", 0.2062, 0.4605, 0.1988]], "relaxed_in": "r²SCAN+U (U = 1.7 eV on Mn)", "starting_structure": "a calculated one from the Materials Project"}, "ground_state": {"method": "r²SCAN+U", "program": "our DFT code", "energy_above_hull_meV_per_atom": 0, "magnetic_order": "ferromagnetic"}, "notes_on_the_results": {"notes": ["The remaining notes are on the crystal's structure and ground state.", "The crystal's relaxation began in space group Pc with 20 atoms in the primitive cell, and ended within 0.03 Å of the higher symmetry of space group Pmn2_1.", "The crystal comes out as a metal with its U, which suits insulators: a U favours moments, and an order of charges or orbitals that would open a gap can be missed."]}, "run_times": {"this_property": ["Our DFT code, r²SCAN+U single point with Bader charges (20 atoms, 400 k-points, spin-polarised): 77 s on 16 vCPUs (AMD EPYC)."]}}